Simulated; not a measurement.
{"formula": "Ga3Sn(BO3)4", "space_group": "R32", "property": "Bader charges", "method": {"name": "r²SCAN, with Bader's analysis of the density", "program": "our DFT code", "known_error": "In our tests on over 100 crystals, our DFT code's and VASP's mean charges of an element differed by 0.01 e in the median, and by about 0.3 e at most, in perchlorates, where our DFT code's match a calculation with all the electrons."}, "notes": ["A Bader charge is not an oxidation state: in a salt it's usually smaller, and in an alloy it also counts how the atoms share the space.", "Our own script averages the atoms' charges, and gives any maximum of the density on a bond between two like atoms of a non-metal or metalloid to those atoms.", "The values leave out spin–orbit coupling.", "The remaining notes are on the crystal's structure and ground state.", "A non-collinear magnetic order, of which none was calculated, may be lower.", "r²SCAN can choose the wrong magnetic order, or give one to a crystal that really has none."], "caution": "The crystal's structure or ground state is in some doubt; see the notes after the results.", "values": {"mean_charges_e": {"Ga": 2.09, "Sn": 2.0, "B": 2.43, "O": -1.5}, "mean_basin_volumes_Å3": {"Ga": 6.9, "Sn": 14.4, "B": 1.4, "O": 12.6}}, "structure": {"cell": {"a": 9.467, "c": 7.398}, "sites": [["Ga", "9d", 0.552, 0, 0], ["Sn", "3a", 0, 0, 0], ["B", "3b", 0, 0, 0.5], ["B", "9e", 0.4482, 0, 0.5], ["O", "9e", 0.5925, 0, 0.5], ["O", "9e", 0.8545, 0, 0.5], ["O", "18f", 0.0275, 0.2137, 0.1817]], "relaxed_in": "r²SCAN", "starting_structure": "a calculated one from the Alexandria database"}, "ground_state": {"method": "r²SCAN", "program": "our DFT code", "energy_above_hull_meV_per_atom": 75, "magnetic_order": "antiferromagnetic"}, "notes_on_the_results": {"notes": ["The remaining notes are on the crystal's structure and ground state.", "In r²SCAN, a gap as narrow as this crystal's is often half the real one, or less.", "By the formula's charges, its Sn has a partly filled s shell, so in the real crystal those ions may split into two valences, and have no moments. In our tests the lowest forms of BaBiO₃, SrBiO₃ and BiO₂ had two Bi sites and no moments."]}, "run_times": {"this_property": ["Our DFT code, r²SCAN single point with Bader charges (40 atoms, 320 k-points, spin-polarised): 73 s on 16 vCPUs (AMD EPYC)."]}}